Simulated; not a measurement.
{"formula": "Nb6VRu", "space_group": "I4/mmm", "property": "magnetic ground state among collinear orders", "method": {"name": "r²SCAN", "program": "dft", "known_error": "On metals of V to Ni other than oxides and halides in our tests, it told rightly whether a magnet has a net moment or is an antiferromagnet in 82 of 96, made strong magnets' net moments 14% too large on average, and gave moments to 13 of 22 that have no magnetic order. Its competing phases and elements may have used any of our builds. Put on one zero, their energies agreed within 0.13 meV per atom in nine of ten, but about one magnetic run in fifty ended in another state."}, "notes": ["The moments are spins alone, and a site's is that within a sphere whose radius is about 0.4 of its atom's shortest bond.", "Plain r²SCAN's moments in the antiferromagnetic metals that we tested were about right where the measured ones are large, but 1 to 2 μB too high where those are about 2 μB or less. Plain r²SCAN also gives moments, small or large, to many metals that have no magnetic order."], "caution": "Some of these results are doubtful; see the notes after them.", "structure": {"cell": {"a": 4.562, "c": 12.941}, "sites": [["Nb", "4e", 0, 0, 0.2457], ["Nb", "8g", 0, 0.5, 0.1207], ["V", "2a", 0, 0, 0], ["Ru", "2b", 0, 0, 0.5]], "relaxed_in": "r²SCAN", "starting_structure": "a calculated one from the Alexandria database"}, "values": {"magnetic_order": "antiferromagnetic", "kind_of_order_is_decided_in_this_method": false, "net_moment_μB_per_formula_unit": 0.0, "site_moments_μB": {"V": [0.75, -0.75]}, "list_of_orders": [{"order": "the ground state's order (spins opposed in all of the V–V pairs at 4.56 Å and half at 7.23 Å)", "energy_meV_per_magnetic_atom": -4.3}, {"order": "parallel spins", "energy_meV_per_magnetic_atom": 0}, {"order": "spins opposed in none of the V–V pairs at 4.56 Å and all at 7.23 Å", "energy_meV_per_magnetic_atom": 4.4}, {"order": "spins opposed in half of the V–V pairs at 4.56 Å and half at 7.23 Å (0.5 μB on V)", "energy_meV_per_magnetic_atom": 9.8}]}, "ground_state": {"method": "r²SCAN", "program": "dft", "energy_above_hull_meV_per_atom": 32}, "notes_on_the_results": {"notes": ["By their coarse meshes of k-points, the list's energies can be several meV off.", "The magnetic order is undecided, since the lowest states are too close to rank with confidence. One of them has a net moment of 0.6 μB per formula unit, and the values are for another. Spins are opposed in all of the V–V pairs at 4.56 Å and in none at 6.45 Å. The spins form alternating (110) layers, 3.2 Å apart.", "This is the lowest state found from five collinear starts. The list's distances and energies, per V, are from rougher runs with fewer k-points, on the structure relaxed from parallel spins. With the two compared states relaxed and with the full k-points, this state lies 3.1 meV per V below parallel spins. The list leaves out the state without moments, which lies at +15.2."]}}